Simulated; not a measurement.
{"formula": "Rh5Zn2Sn", "space_group": "I4/mmm", "property": "Bader charges", "method": {"name": "r²SCAN, with Bader's analysis of the density", "program": "our DFT code", "known_error": "In our tests on over 100 crystals, our DFT code's and VASP's mean charges of an element differed by 0.01 e in the median, and by about 0.3 e at most, in perchlorates, where our DFT code's match a calculation with all the electrons."}, "notes": ["Sites are numbered by element in the order of the structure's list, and are given only where an element's atoms differ by 0.05 e or more.", "A Bader charge is not an oxidation state: in a salt it's usually smaller, and in an alloy it also counts how the atoms share the space.", "Our own script averages the atoms' charges, and gives any maximum of the density on a bond between two like atoms of a non-metal or metalloid to those atoms.", "Electrons between the atoms, as in an electride, count as an atom's unless the density has a maximum there.", "The values leave out spin–orbit coupling."], "structure": {"cell": {"a": 4.039, "c": 13.939}, "sites": [["Rh", "2a", 0, 0, 0], ["Rh", "8g", 0, 0.5, 0.132], ["Zn", "4e", 0, 0, 0.2494], ["Sn", "2b", 0, 0, 0.5]], "relaxed_in": "r²SCAN", "starting_structure": "a calculated one from the Alexandria database"}, "values": {"mean_charges_e": {"Rh": -0.35, "Zn": 0.42, "Sn": 0.93}, "charges_of_unlike_sites_e": {"Rh1": -0.18, "Rh2": -0.4}, "mean_basin_volumes_Å3": {"Rh": 15.7, "Zn": 10.7, "Sn": 13.9}}, "ground_state": {"method": "r²SCAN", "program": "our DFT code", "energy_above_hull_meV_per_atom": 65, "magnetic_order": "none"}, "run_times": {"this_property": ["Our DFT code, r²SCAN single point with Bader charges (8 atoms, 800 k-points): 27 s on 4 vCPUs (Intel Xeon)."]}}